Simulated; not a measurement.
{"formula": "RbRhAs2O7", "space_group": "P-1", "property": "spin–orbit splittings at the band edges", "method": {"name": "r²SCAN with spin–orbit coupling", "program": "dft", "known_error": "In our tests on 11 semiconductors with no atom heavier than tellurium, r²SCAN's split-off energies were typically 5% under the measured ones (in Carrier and Wei, arXiv:cond-mat/0403409), while its gaps are usually too narrow, and its spin splittings have had only one test against measurement (Sakano et al., arXiv:1205.3005)."}, "notes": ["The bands, and so the gap, were made self-consistent with spin–orbit coupling, with no atom moved.", "The crystal has an inversion, which with time reversal keeps every level twofold, so no band's spins are split.", "Coordinates of k are in the reciprocal axes of the conventional cell.", "The remaining notes are on the crystal's structure and ground state.", "In our tests on compounds of Rh, Ir, Pd, Pt or Au with oxygen or a halogen, the gap in r²SCAN was typically 30 to 50% narrower than HSE06's, which may itself be too wide."], "structure": {"cell": {"a": 6.401, "b": 6.503, "c": 8.267, "alpha": 95.93, "beta": 104.3, "gamma": 103.65}, "sites": [["Rb", "1a", 0, 0, 0], ["Rb", "1b", 0, 0, 0.5], ["Rh", "2i", 0.3777, 0.6895, 0.2264], ["As", "2i", 0.1745, 0.4651, 0.8113], ["As", "2i", 0.4891, 0.2489, 0.334], ["O", "2i", 0.0878, 0.6924, 0.2808], ["O", "2i", 0.2096, 0.6534, 0.9769], ["O", "2i", 0.2319, 0.6104, 0.6485], ["O", "2i", 0.3136, 0.3703, 0.2161], ["O", "2i", 0.3268, 0.2857, 0.8305], ["O", "2i", 0.4368, 0.0101, 0.2141], ["O", "2i", 0.4445, 0.2458, 0.5256]], "relaxed_in": "r²SCAN", "starting_structure": "a guess, made by putting other elements into another crystal's structure, and relaxing or resizing it with learned potentials"}, "values": {"r²SCAN_gap_without_the_coupling_eV": 1.77, "r²SCAN_gap_with_the_coupling_eV": 1.77, "valence_top_at": "zone-boundary point k = (0.5, 0, 0)", "conduction_bottom_at": "near k = (0.11, 0.01, −0.02)", "valence_spin_splitting_meV": 0, "valence_spin_splitting_coefficient_α_eV_Å": 0, "conduction_spin_splitting_meV": 0, "conduction_spin_splitting_coefficient_α_eV_Å": 0}, "ground_state": {"method": "r²SCAN", "program": "dft", "energy_above_hull_meV_per_atom": 0, "magnetic_order": "none"}, "notes_on_the_results": {"notes": ["Without the coupling, neither edge is a threefold level that lies clear of the other bands, so no split-off energy is given."]}, "run_times": {"this_property": ["r²SCAN+SOC single point with band energies (22 atoms, 36 k-points, with a search for the band edges over many further k-points): 53 s on 16 vCPUs (Intel Xeon)."]}}